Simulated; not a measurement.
{"formula": "Sc3Zr3PdTe2", "space_group": "P-62m", "property": "optical response and colour of a metal", "method": {"name": "r²SCAN", "program": "dft", "known_error": "In our tests on 21 metals, its reflectance near 633 nm missed the measured one by 4 percentage points in the median, but by 19 to 28 in copper, TiN and AuAl₂, and in an earlier test by 38 in VN."}, "notes": ["The spectrum is that of independent particles, without local fields or spin–orbit coupling. The free electrons' damping isn't calculated, but taken as 0.1 eV. The transitions between bands are smeared by 0.1 eV, and their lifetimes, which would smooth peaks and dips, are left out.", "A reflectance is a flat surface's at normal incidence, and the colour is that of its mirror reflection in daylight. They and ε are means over polarisations. The film is free-standing and has that mean ε, and the sunlight is AM1.5G. The sphere is far smaller than the wavelength, and a value for a range is a mean over photon energy.", "The lowest plasmon is taken as the first energy at which ε₁ rises through zero with an ε₂ under 2, or under 5 if that zero is sharp. The strongest peak of energy loss can lie far higher. Over 8 eV ε₁ often grazes zero, so the plasmon can be many eV wide, and another zero could have counted. Its energy hasn't been tested against measurement."], "caution": "Some of these results are doubtful; see the notes after them.", "structure": {"cell": {"a": 7.839, "c": 3.661}, "sites": [["Sc", "3f", 0.2474, 0, 0], ["Zr", "3g", 0.593, 0, 0.5], ["Pd", "1b", 0, 0, 0.5], ["Te", "2c", "1/3", "2/3", 0]], "relaxed_in": "r²SCAN", "starting_structure": "a calculated one from the Open Quantum Materials Database"}, "values": {"unscreened_plasma_energy_of_free_electrons_eV": 2.94, "least_unscreened_plasma_energy_over_polarisations_eV": 1.15, "polarisation_of_plasmon_and_onset": "along c", "lowest_plasmon_eV": 15.81, "interband_onset_eV": null, "reflectance_percent": {"450 nm": 49, "550 nm": 54, "633 nm": 55, "650 nm": 56}, "permittivity_at_633_nm": {"ε1": -0.17, "ε2": 21}, "interband_ε2": {"0.5 eV": 25, "0.75 eV": 30, "1 eV": 29, "1.25 eV": 30, "1.5 eV": 32, "2 eV": 21, "3 eV": 11, "5 eV": 7.1}, "plasmonic_quality_−ε1/ε2_at_633_nm": 0.01, "colour_CIELAB": {"L*": 79, "a*": -3, "b*": 4, "C*": 5}, "sunlight_absorbed_by_an_opaque_piece_percent": 44, "daylight_through_a_10_nm_film_percent": 22, "width_of_hyperbolic_range_eV": 0.05, "absorption_of_a_small_sphere_in_water_um2_per_um3": {"400 to 700 nm": 16, "700 to 1350 nm": 4.2}, "mean_interband_ε2_from_800_to_2500_nm": 29}, "ground_state": {"method": "r²SCAN", "program": "dft", "energy_above_hull_meV_per_atom": 60, "magnetic_order": "none"}, "notes_on_the_results": {"notes": ["The free electrons' plasma energy is 2.94 eV (1.2 across c and 4.8 along c). The plasmon is given for light polarised along c, where the crystal conducts best. That polarisation's ε₁ first rises through zero at 0.94 eV, but with an ε₂ of 26 that is too damped to count as a plasmon. The lowest zero that is sharp, or has little loss, is the plasmon at 15.81 eV.", "Up to 8 eV, the mean ε₂ of the transitions between bands has a local peak of 31 at 1.4 eV. For light polarised along c, the ε₂ of the transitions between bands is already over 1 at 0.3 eV, the lowest energy that is looked at, so no onset is given. A clear window, in which it stays under 1 just above the plasmon, is looked for only where the plasmon lies under 5 eV.", "At 633 nm, by axis, ε is 2.1 + 22i across c and −4.7 + 20i along c. Depending on the polarisation, it reflects 54% across c and 59% along c, a contrast of 5 points.", "The absorption of a small sphere of it in water has no strong, clear peak between 0.5 and 5 eV, but rises to 63 μm² per μm³ by 5 eV. The sphere's plasmon needs ε₁ near −3.5 and a small ε₂.", "From 0.59 eV to 0.64 eV the crystal is hyperbolic: ε₁ is negative for one polarisation and positive for another, and in both larger in size than ε₂. The loss matters least at 0.63 eV, where ε is 29 + 27i across c and −28 + 26i along c. Its lower end is set by the positive ε₁, and just beyond it ε is 26 + 26i across c. Its upper end is set by the negative ε₁, and just beyond it ε is −24 + 26i along c.", "Its free electrons move almost only along one direction. Such a metal often opens a gap by a Peierls distortion, which needs a larger cell or less symmetry than the relaxation allows."]}, "run_times": {"this_property": ["r²SCAN single point with independent-particle optics (9 atoms, 432 k-points, 153 bands, k·p interpolation between the k-points): 4.2 min on 4 vCPUs (Intel Xeon)."]}}